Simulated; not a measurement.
{"formula": "Y2O2S", "space_group": "P-3m1", "property": "large polarons", "method": {"name": "r²SCAN, by Fröhlich's model and Feynman's solution of it, from the band masses, the Born charges and the vibrations at Γ", "program": "dft", "known_error": "In our tests on six simple semiconductors and halides, the electrons' coupling lay within 20% of the value that follows from measurements in five (listed by Devreese, arXiv:cond-mat/0004497) and was half of it in CuCl (whose measured phonon we took from memory), and holes, edges of d or f bands and compounds of Pb, Bi or Po weren't tested."}, "notes": ["Masses are in electron masses, at the polar phonons' energy from each band edge, and α is the Fröhlich coupling. The model leaves out short-range forces, which can trap a carrier whatever its α.", "The remaining notes are on the crystal's structure and ground state.", "The gap in r²SCAN is typically 20 to 30% too narrow, by our tests."], "structure": {"cell": {"a": 3.792, "c": 6.6}, "sites": [["Y", "2d", "1/3", "2/3", 0.2831], ["O", "2d", "1/3", "2/3", 0.6292], ["S", "1a", 0, 0, 0]], "relaxed_in": "r²SCAN", "starting_structure": "a calculated one from the Materials Project"}, "values": {"electron_frohlich_coupling": 1.71, "electron_polaron_binding_meV": 106, "electron_polaron_mass_m_e": 0.97, "hole_frohlich_coupling": 2.46, "hole_polaron_binding_meV": 155, "hole_polaron_mass_m_e": null, "mean_longitudinal_polar_phonon_meV": 61}, "ground_state": {"method": "r²SCAN", "program": "dft", "energy_above_hull_meV_per_atom": 0, "magnetic_order": "none"}, "notes_on_the_results": {"notes": ["ε∞ is 4.73 and ε₀ is 13.2, and 1/ε∞ − 1/ε₀, as a mean over directions, is 0.136. The longitudinal polar modes that screen most lie between 37 and 70 meV.", "Electrons, at K: the conductivity mass is 0.70, and α uses ⟨√m⟩² = 0.69. Summed over the polar modes, α is 1.71, and with a mean phonon of 61 meV the length √(ħ/2mω) is 9.5 Å. The polaron is bound by 106 meV, and its mass is 0.97.", "Holes, at A: the conductivity mass is 1.2, and α uses ⟨√m⟩² = 1.4, over 2 bands. Summed over the polar modes, α is 2.46, and with a mean phonon of 61 meV the length √(ħ/2mω) is 6.6 Å. The polaron is bound by 155 meV, and its mass is 2.2. With the band's anisotropy, the coupling adds to the polaron's mass, to first order, as α = 2.99 would in a round band. The bands' mixing, which is left out, would make the polaron heavier. By direction and band, the masses run from about 0.56 to 14 or more, so one mass stands for them only roughly. The conductivity mass and the polaron's mass are unsure, since they depend on how the band is interpolated and averaged between the calculated directions. The band is no ellipsoid, and by a rough estimate its warping could change the polaron's mass by over a fifth. So the polaron's mass counts as no value.", "Each band within 0.12 eV of an edge is calculated out to 0.4 Å⁻¹ from it, and interpolated smoothly between the calculated directions. The conductivity mass is from the carriers' mean squared speed in those bands, by Boltzmann's weights. Their kT is set to two fifths of the phonons' energy, so that a parabolic band's current would be carried at that energy.", "For the coupling and the range of masses, a band is taken as a parabola in each direction, which understates α and the polaron's mass where it flattens further out. Where it doesn't reach the phonons' energy, the parabola is fitted where it comes nearest to that, and is rough. In the coupling, a split-off band counts by its Boltzmann factor at 300 K, or is left out if it's over 0.04 eV away and flat in some direction. A polaron's mass is the conductivity mass times the factor that Feynman's whole solution gives for the ellipsoid that best fits its band."]}, "run_times": {"this_property": ["r²SCAN DFPT Γ-point phonons, permittivity and Born charges with their ground state (5 atoms, 144 k-points, further k-points of its own for the field's response): 19 s on 4 vCPUs (AMD EPYC).", "r²SCAN single point with band energies, 2 runs (5 atoms, 144 k-points): 5 s (bands at 70 k-points) and 6 s (bands at 56 k-points) on 4 vCPUs (AMD EPYC).", "Together these used 2.0 vCPU-minutes."]}}